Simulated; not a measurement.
{"formula": "CeAu4Cd2", "space_group": "I4/mmm", "property": "magnetic ground state among collinear orders", "method": {"name": "r²SCAN", "program": "dft", "known_error": "On compounds of Ce, Yb and the actinides in our tests, it told rightly whether a magnet has a net moment or is an antiferromagnet in 29 of 41, and gave moments to 30 of 43 that have no magnetic order."}, "notes": ["The moments are spins alone, and a site's is that within a sphere whose radius is about 0.4 of its atom's shortest bond.", "The values with spin–orbit coupling rest on a further run, with no atom moved and the spins started along c. All the others leave it out. A small change in Ce's spin doesn't show that the coupling matters little.", "r²SCAN leaves the 4f electron of trivalent Ce at the Fermi level, which can make an insulator a metal. A partly filled 4f shell has several states in r²SCAN, and a calculation can end in one that is up to 0.1 eV per atom above the lowest.", "r²SCAN can give a metal moments that are too large, or that the real one lacks, and can choose the wrong order.", "The moment on Ce is the spin alone, without the orbital moment, which opposes the spin and is usually larger."], "caution": "Some of these results are doubtful; see the notes after them.", "values": {"magnetic_order": "antiferromagnetic", "kind_of_order_is_decided_in_this_method": true, "net_moment_μB_per_formula_unit": 0.0, "site_moments_μB": {"Ce": [1.0, -1.0]}, "with_spin_orbit": {"sizes_of_spin_moments_μB": {"Ce": 0.97}}, "without_it_on_the_same_k_points": {"sizes_of_spin_moments_μB": {"Ce": 1.0}}, "list_of_orders": [{"order": "the ground state's order (spins opposed in all of the Ce–Ce pairs at 5.58 Å, half at 5.79 Å and half at 7.18 Å)", "energy_meV_per_magnetic_atom": -148}, {"order": "spins opposed in none of the Ce–Ce pairs at 5.58 Å, half at 5.79 Å and all at 7.18 Å", "energy_meV_per_magnetic_atom": -143}, {"order": "spins opposed in all of the Ce–Ce pairs at 5.58 Å, half at 5.79 Å and none at 7.18 Å", "energy_meV_per_magnetic_atom": -67}, {"order": "spins opposed in all of the Ce–Ce pairs at 5.58 Å, half at 5.79 Å and all at 7.18 Å", "energy_meV_per_magnetic_atom": -66}, {"order": "parallel spins", "energy_meV_per_magnetic_atom": 0}]}, "structure": {"cell": {"a": 7.178, "c": 5.58}, "sites": [["Ce", "2a", 0, 0, 0], ["Au", "8h", 0.3043, 0.3043, 0], ["Cd", "4d", 0, 0.5, 0.25]], "relaxed_in": "r²SCAN", "starting_structure": "a calculated one from the Open Quantum Materials Database"}, "ground_state": {"method": "r²SCAN", "program": "dft", "energy_above_hull_meV_per_atom": 0}, "notes_on_the_results": {"notes": ["By their coarse meshes of k-points, the list's energies can be several meV off.", "Spins are opposed in all of the Ce–Ce pairs at 5.58 Å and in half at 5.79 Å. The spins form alternating (101) layers, 4.4 Å apart.", "This is the lowest state found from seven collinear starts. The list's distances and energies, per Ce, are from rougher runs with fewer k-points, on the structure relaxed from parallel spins. With the full k-points, and relaxed only where that promised a gain, this state lies 24 meV per Ce below parallel spins. Relaxing this order promised next to no gain, so its structure is the one to which the parallel start relaxed. The list leaves out further states, from −59 up.", "The list's differences are far larger than the final runs', so its states probably have other fillings of the orbitals, and those differences aren't couplings of the spins."]}}